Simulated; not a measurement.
{"formula": "AlSeI", "space_group": "Pca2_1", "property": "Bader charges", "method": {"name": "r²SCAN+rVV10, with Bader's analysis of the density", "program": "our DFT code", "known_error": "In our tests on over 100 crystals, our DFT code's and VASP's mean charges of an element differed by 0.01 e in the median, and by about 0.3 e at most, in perchlorates, where our DFT code's match a calculation with all the electrons."}, "notes": ["A Bader charge is not an oxidation state: in a salt it's usually smaller, and in an alloy it also counts how the atoms share the space.", "Our own script averages the atoms' charges, and gives any maximum of the density on a bond between two like atoms of a non-metal or metalloid to those atoms.", "The values leave out spin–orbit coupling.", "The remaining notes are on the crystal's structure and ground state.", "The gap in r²SCAN+rVV10 is typically 20 to 30% too narrow, by our tests.", "With spin–orbit coupling a gap in r²SCAN+rVV10 is usually too narrow, so it needn't be nearer the real one than the gap without."], "structure": {"cell": {"a": 6.716, "b": 9.119, "c": 6.356}, "sites": [["Al", "4a", 0.0871, 0.1152, 0], ["Se", "4a", 0.0689, 0.1094, 0.3834], ["I", "4a", 0.0436, 0.6447, 0.3816]], "relaxed_in": "r²SCAN+rVV10", "starting_structure": "a calculated one, made by putting other elements into a structure from the Materials Project or the Crystallography Open Database and relaxing it with the learned potential PET-OMat"}, "values": {"mean_charges_e": {"Al": 2.21, "Se": -1.51, "I": -0.7}, "mean_basin_volumes_Å3": {"Al": 6.4, "Se": 38.2, "I": 52.6}}, "ground_state": {"method": "r²SCAN+rVV10", "program": "our DFT code", "energy_above_hull_meV_per_atom": 8, "magnetic_order": "none"}, "notes_on_the_results": {"notes": ["The remaining notes are on the crystal's structure and ground state.", "The crystal lies 8 meV per atom above another structure of this formula, one built by analogy with a form of InSeI, in space group I4_1/a."]}, "run_times": {"this_property": ["Our DFT code, r²SCAN+rVV10 single point with Bader charges (12 atoms, 96 k-points): 73 s on 4 vCPUs (Intel Xeon)."]}}